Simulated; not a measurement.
{"film": "amorphous InGaZnO₄ of low density (5.53 g/cm³)", "defect": "one H in an oxygen vacancy", "method": "Plane-wave PAW DFT in VASP 6.6.1, with the potentials In_d, Ga_d_GW, Zn, O and H, at 450 eV, in a periodic amorphous cell of about 72 metal atoms, made self-consistent at the one k-point (¼, ¼, ¼). Each run begins with a rough one in PBEsol, which in a charged cell gives a BRMIX warning, as it starts from neutral atoms. Every run is a single point at a structure that r²SCAN relaxed in our DFT code, in a cell that a learned potential had quenched. A defect's structure is a minimum from a search about one site. It needn't be the lowest there, nor its charge the stable one. The cell has one defect for about 100 O, and a uniform background cancels any charge. Its O are matched to the perfect film's by the least movement, which also names any vacant site, and a distance from the defect is from the nearest of that site and its H. r²SCAN and LAK are meta-GGAs, and HSE06 is a screened hybrid. A quadrupole coupling, as NMR sees it, is C_Q = eQV_zz/h, where V_zz is the largest principal value in size of the electric field gradient at the nucleus, with the atoms at rest and no spin. η is that tensor's asymmetry, from 0 to 1, and near 1 the sign of C_Q means little. Q is 2.85783 for ²H, −25.58 for ¹⁷O, 772 for ¹¹⁵In, 107 for ⁷¹Ga and 122 for ⁶⁷Zn, in mb (Pyykkö, Mol. Phys. 116, 1328, 2018), the last good to 8%. The cores are frozen, so their polarisation is left out. The atoms described are any H, any hydroxyl's O, the nearest metal to any H on metal and, where electrons are trapped, the nearby metal or pair of metals whose spheres gain most s electrons in r²SCAN. Beside an H, those must also match the metals that hold the electrons in our DFT code. If that leaves no O or no metal, the most changed one is added, which is that within 4 Å whose 1s level the defect moves most, up or down. In, Ga and Zn count as bonded to O within 2.65, 2.35 and 2.5 Å, and to H within 2.45, 2.2 and 2.25, and H to O within 1.3.", "film's_making": "The film is modelled by 8 cubic, periodic and stoichiometric cells of 168 atoms, with no surface and no hydrogen of their own. A learned potential cooled each from a melt, at 10 K/ps from 1,900 to 700 K, in a swollen box that it then released, which left it less dense, with wider voids. r²SCAN relaxed the cells to zero pressure, though a cube keeps a shear stress of about 1 GPa, and aged them: it put a vacancy (neutral, and +2) or a proton at each O, or a hydride beside each metal atom, relaxed, undid that and relaxed again, and kept any form that was over 0.04 eV lower with no O–O or metal–metal bond. A wider search can still find lower ones. A sputtered or ALD film isn't made so, and its structure may differ.", "known_errors": "Against PySCF's r²SCAN with all electrons in 11 small molecules, the gradients at In, Ga and Zn were on average 10 to 12% too small with the usual potentials, and 2 to 4% with semicore ones, which free the next s and p shells. With either they were about 4% too small at O, and 3% too large at H. In four cells of amorphous InGaZnO₄, semicore potentials raised In's by 10%, Ga's by 9% and Zn's by 4%. No value here is corrected for that. In five defects' cells with the usual potentials, a cutoff of 600 eV or four k-points moved an element's in r²SCAN by under 1% on average. No larger cell was tried, and no second code has repeated a film.", "lab_check": "Against seven measured couplings of Zn, Ga and O in crystalline oxides and hydroxides, r²SCAN's median miss was 20%, which misses our bar of 15%, LAK's 20% and HSE06's 18%. r²SCAN's were 20 to 26% too small at three Ga, 43% at the one Zn, and up to 17% too large at three O. With semicore potentials, which we tried afterwards, its median miss was 18%. We found none at In or H, or in a film.", "series": "Quadrupole couplings: single H atoms in oxygen vacancies in amorphous InGaZnO₄ of low density (5.53 g/cm³)", "cell": {"name": "cell 3, site 84", "atoms_with_no_defect": "In24 Ga24 Zn24 O96", "side_Å": 13.13, "film's_density_g/cm³": 5.53}, "charge": "−1", "hydrogen_is": "H on metal", "metals_about_the_vacant_site_in_the_perfect_film": "In3Ga", "atoms_within_4_Å_of_the_defect_or_described_below,_by_their_numbers_in_this_cell,_xyz_in_Å": "the vacant site: 0.43 -0.07 -0.49; H 167: 0.00 0.00 0.00; Ga 38: -1.45 0.06 -0.50; In 15: 1.96 1.79 -1.42; In 1: 2.42 -1.82 -1.04; O 139: 2.40 1.41 0.64; O 144: 0.61 -2.27 -2.13; O 160: 1.64 -2.19 0.84; O 106: -1.64 -0.21 -2.40; O 125: 2.79 -0.09 -2.05; O 152: -1.36 -0.75 2.42; O 79: -2.16 1.74 -0.85; Ga 24: 1.05 2.31 1.54; In 13: -0.25 -2.89 0.68; O 143: -3.04 -0.71 0.16; O 77: -0.84 2.64 1.62; Ga 37: -0.56 -1.41 -3.30; O 72: 0.86 3.21 -0.29; O 133: 0.85 1.14 3.01; O 98: 0.86 1.97 -3.19; In 5: -1.21 1.22 3.23; In 11: -1.33 3.55 -0.27; Zn 58: -2.65 -2.78 0.33; O 145: 4.14 -1.02 0.34; Ga 36: -2.73 1.31 -2.58", "about_this_form": ["Its H is bonded as at charge +1, and metals nearby trap the two further electrons. Except in Ga-rich films with no In, such forms nearly always lie over their site's form at +1 in HSE06, even with the Fermi level at the conduction edge.", "The film doesn't go back once this defect is undone, so its changes include a lasting rearrangement."], "nuclei": [{"nucleus": "²H of atom 167", "is": "an H on metal", "neighbours_(and_how_many_O_each_metal_has)": "Ga at 1.54 Å (3 O); nearest O at 2.86 and 2.86 Å", "C_Q_MHz": {"r²SCAN": 0.078, "LAK": 0.081, "HSE06": 0.078}, "η": {"r²SCAN": 0.03, "LAK": 0.04, "HSE06": 0.03}}, {"nucleus": "¹⁷O of atom 143", "is": "the most changed O within 4 Å", "neighbours_(and_how_many_O_each_metal_has)": "Ga at 1.86 Å (4 O), Ga at 1.89 Å (3 O), Zn at 2.11 Å (3 O), Zn at 2.11 Å (4 O)", "from_the_defect_Å": 3.13, "in_the_perfect_film": "Ga at 1.84 Å (4 O), Ga at 1.84 Å (4 O), Zn at 1.93 Å (4 O)", "moved_from_there_Å": 0.26, "in_the_perfect_film_in_r²SCAN": {"C_Q_MHz": 6.09, "η": 0.67}, "C_Q_MHz": {"r²SCAN": 3.87, "LAK": 3.63, "HSE06": 4.08}, "η": {"r²SCAN": 0.6, "LAK": 0.63, "HSE06": 0.57}}, {"nucleus": "⁷¹Ga of atom 38", "is": "the nearest metal to an H on metal", "neighbours": "O at 1.86, 1.89 and 1.92 Å; H at 1.54 Å; nearest metal Ga at 2.75 Å", "from_the_defect_Å": 1.54, "in_the_perfect_film": "O at 1.81, 1.84, 1.86 and 1.93 Å; nearest metal Ga at 2.74 Å", "moved_from_there_Å": 0.32, "in_the_perfect_film_in_r²SCAN": {"C_Q_MHz": -24.1, "η": 0.47}, "C_Q_MHz": {"r²SCAN": -33.7, "LAK": -33.6, "HSE06": -34.5}, "η": {"r²SCAN": 0.41, "LAK": 0.42, "HSE06": 0.41}}, {"nucleus": "¹¹⁵In of atom 13", "is": "a metal with a share of the trapped electrons", "neighbours": "O at 2.02, 2.21 and 2.32 Å; nearest metal Zn at 2.43 Å", "from_the_defect_Å": 2.98, "in_the_perfect_film": "O at 2.05, 2.09, 2.19, 2.21, 2.26 and 2.32 Å; nearest metal Ga at 2.90 Å", "moved_from_there_Å": 3.01, "s_electrons_gained_in_r²SCAN": 0.23, "in_the_perfect_film_in_r²SCAN": {"C_Q_MHz": 225, "η": 0.73}, "C_Q_MHz": {"r²SCAN": -567, "LAK": -579, "HSE06": -594}, "η": {"r²SCAN": 0.17, "LAK": 0.17, "HSE06": 0.17}}, {"nucleus": "⁶⁷Zn of atom 58", "is": "a metal with a share of the trapped electrons", "neighbours": "O at 1.84, 2.06 and 2.11 Å; nearest metal In at 2.43 Å", "from_the_defect_Å": 3.86, "in_the_perfect_film": "O at 1.97, 1.99, 2.02 and 2.05 Å; nearest metal Ga at 2.76 Å", "moved_from_there_Å": 2.07, "s_electrons_gained_in_r²SCAN": 0.11, "in_the_perfect_film_in_r²SCAN": {"C_Q_MHz": 23.2, "η": 0.53}, "C_Q_MHz": {"r²SCAN": -30.6, "LAK": -31.2, "HSE06": -31.8}, "η": {"r²SCAN": 0.39, "LAK": 0.37, "HSE06": 0.39}}], "other_atoms_within_4_Å": {"columns": "the atom (and its neighbours), its distance from the defect in Å, C_Q in MHz in the perfect film in r²SCAN, the same here in r²SCAN, LAK and HSE06, and η here in r²SCAN", "rows": ["In 15 (5 O, was 6 O) 2.58 131 239 237 252 0.53", "In 1 (5 O) 2.71 152 -263 -260 -276 0.33", "O 139 (In2Ga, was In3Ga) 2.71 2.14 5.42 5.02 5.67 0.03", "O 144 (InGaZn) 2.76 4.85 4.44 4.06 4.65 0.62", "O 160 (In3) 2.78 3.14 4.66 4.21 4.96 0.63", "O 106 (Ga3) 2.82 5.99 5.81 5.43 6.00 0.35", "O 125 (In2Ga) 2.83 5.69 6.45 6.04 6.69 0.20", "O 152 (In2Zn, was In3) 2.87 3.17 2.73 2.65 2.81 0.80", "O 79 (InGa2) 2.90 4.32 4.09 3.75 4.29 0.13", "Ga 24 (5 O) 2.97 -10.4 24.1 24.2 24.9 0.53", "O 77 (In3Ga) 3.21 1.43 1.86 1.78 1.92 0.91", "Ga 37 (4 O) 3.27 -16.9 -14.0 -14.1 -14.8 0.88", "O 72 (In3Ga) 3.31 -2.58 -2.11 -1.98 -2.22 0.68", "O 133 (In2Ga, was In3Ga) 3.33 -2.41 5.25 4.83 5.49 0.52", "O 98 (In2Zn) 3.41 5.22 4.76 4.40 4.99 0.55", "In 5 (6 O) 3.66 197 248 244 260 0.38", "In 11 (6 O) 3.80 171 185 182 194 0.30", "O 145 (In3Zn, was In2Zn) 3.92 4.84 -2.50 -2.38 -2.64 0.94", "Ga 36 (4 O) 3.98 23.3 -21.1 -21.1 -22.0 0.99"]}, "run_times": ["r²SCAN ground state, with core levels and field gradients, in VASP, 2 runs (168 atoms): 445 to 896 s each on 16 vCPUs (AMD EPYC).", "LAK ground state, with core levels and field gradients, in VASP (168 atoms): 515 s on 16 vCPUs (AMD EPYC).", "HSE06 ground state, with core levels and field gradients, in VASP (168 atoms): 3,530 s on 16 vCPUs (AMD EPYC)."]}